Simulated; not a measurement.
{"formula": "Pd6CuBi", "space_group": "P4/mmm", "property": "electric field gradients and quadrupole couplings", "method": {"name": "r²SCAN", "program": "dft", "known_error": "In our tests on 74 crystals, 83 quadrupole couplings of various elements lay typically 10% from the measured ones, and within 25% four times in five, though small ones can be far off."}, "notes": ["Spin–orbit coupling is left out, which can move the gradients at and beside Bi. In our tests it moved some heavy elements' by next to nothing, and Bi's in Bi₂Se₃ by over half."], "caution": "Some of these results are doubtful; see the notes after them.", "structure": {"cell": {"a": 4.036, "c": 7.707}, "sites": [["Pd", "1a", 0, 0, 0], ["Pd", "1b", 0, 0, 0.5], ["Pd", "4i", 0, 0.5, 0.2332], ["Cu", "1c", 0.5, 0.5, 0], ["Bi", "1d", 0.5, 0.5, 0.5]], "relaxed_in": "r²SCAN", "starting_structure": "a calculated one from the Alexandria database"}, "values": {"sites": null}, "ground_state": {"method": "r²SCAN", "program": "dft", "energy_above_hull_meV_per_atom": 39, "magnetic_order": "none"}, "notes_on_the_results": {"notes": ["The gradients are for atoms at rest. Vzz is the tensor's principal value of largest size, in 10²¹ V/m², and η its asymmetry. C_Q is the size of eQVzz/h, for ²⁰⁹Bi, which has spin 9/2 and Q = −422 mb (arXiv:2503.19488). A site's number counts its element's sites in the structure's order. None is given as a value, since a gradient at Bi didn't settle.", "The gradient at Bi didn't settle, since its Vzz of about −0.23 changes by 0.14 on a coarser mesh of k-points.", "Vzz at other sites: Pd1 +1.27, Pd2 −6.78, Pd3 −3.57, Cu +0.11.", "At another element's site that isn't called unsure, a coarser mesh of k-points may change the gradient by up to a quarter, or by 0.04 × 10²¹ V/m² where it is small."]}, "run_times": {"this_property": ["r²SCAN single point with electric field gradients (8 atoms, 3,150 k-points, 800 eV cutoff): 68 s on 16 vCPUs (AMD EPYC).", "r²SCAN single point with electric field gradients (8 atoms, 1,452 k-points, 800 eV cutoff): 97 s on 4 vCPUs (Intel Xeon).", "Together these used 25 vCPU-minutes."]}}